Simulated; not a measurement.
{"formula": "MgS", "space_group": "F-43m", "property": "point defect", "of": {"defect": "interstitial H"}, "method": {"name": "HSE06 supercell at one k-point, with the atoms held where r²SCAN left them after a search in PBEsol, and corrected for its size", "program": "VASP 6.6.1, with our DFT code for the band gap and the permittivities, and pydefect 0.10.1 for the correction", "known_error": "Hydrogen's levels were 0.09 eV from measured ones on average in eight semiconductors, though in wide gaps it came out deep where a shallow state is also seen."}, "notes": ["Charges from +1 to −1 were calculated, in a supercell of 54 atoms whose images lie 12.0 Å apart. There, at one mean-value k-point, away from Γ, VASP relaxed eleven defect structures with PBEsol, and then, with r²SCAN, the best at each charge that the defect held. A relaxation stops, often at its first step in the second functional, once it is predicted to gain under 4 meV more in the first or 8 meV in the second, and that gain is counted. One that runs out of steps may have up to 50 meV left. The size correction (after Kumagai and Oba) uses a static permittivity of 6.2.", "Only the nearest neighbours are listed, so longer bonds may be left out.", "The remaining notes are on the crystal's structure and ground state.", "The gap in r²SCAN is typically 20 to 30% too narrow, by our tests."], "caution": "Some of these results are doubtful; see the notes after them.", "values": {"host_band_gap_eV": 4.53, "stable_charges": [1, -1], "transition_levels": [{"charges": "+1/-1", "above_valence_band_eV": 2.58, "below_conduction_band_eV": 1.94}]}, "structure": {"cell": {"a": 5.663}, "sites": [["Mg", "4a", 0, 0, 0], ["S", "4c", 0.25, 0.25, 0.25]], "relaxed_in": "r²SCAN", "starting_structure": "a calculated one from the Open Quantum Materials Database"}, "ground_state": {"method": "r²SCAN", "program": "our DFT code", "energy_above_hull_meV_per_atom": 31, "magnetic_order": "none"}, "notes_on_the_results": {"notes": ["VASP then ran HSE06 on three of the defect's structures and on the perfect cell, with the atoms held. Those are the states that were stable in r²SCAN or might become so, and the hybrid hasn't tested any other charge. The valence-band top is the perfect cell's highest level, moved by r²SCAN's step from its k-point to the true top, and the gap of 4.5 eV is HSE06's by our DFT code.", "As the Fermi level rises through the gap, the defect's charge goes from +1 to −1. (+1/−1) lies 2.58 eV above the valence-band top and 1.94 eV below the conduction-band bottom. It takes more than one electron at once (negative U), and there the charge 0 lies 0.64 eV higher.", "Counting from the valence-band top, the study from r²SCAN's energies, in the same gap, has (+1/−1) at 2.52 eV.", "At a charge of +1, it has 1 S at 1.37 Å. At a charge of −1, it has 4 Mg at 2.13 to 2.16 Å.", "HSE06 often makes so wide a gap too narrow, by a few tenths of an eV or, in the widest, by over 2 eV, so levels may lie further from one edge or both than is given, and one just inside the true gap may be missed.", "The remaining notes are on the crystal's structure and ground state.", "The crystal lies 31 meV per atom above another structure of this formula, a measured one (COD 9008672) in space group Fm-3m."]}, "run_times": {"this_property": ["Our DFT code, r²SCAN single point (2 atoms, 6×6×6 k-mesh): 3 s on 4 vCPUs (Intel Xeon Platinum 8488C).", "Our DFT code, HSE06 single point with band energies (2 atoms, 5×5×5 k-mesh, bands at 2 k-points): 6 s on 16 vCPUs (AMD EPYC).", "Our DFT code, r²SCAN single point with band energies (2 atoms, 7×7×7 k-mesh, bands at 4 k-points): 3 s on 4 vCPUs (AMD EPYC 9R45).", "Our DFT code, r²SCAN DFPT Γ-point phonons, permittivity and Born charges with their ground state (2 atoms, 6×6×6 k-mesh, further k-points of its own for the field's response): 6 s on 4 vCPUs (Intel Xeon 6975P-C).", "pydefect, finite-size charge corrections, 13 runs: 2 to 3 s each on 4 vCPUs (AMD EPYC), summing to 27 s.", "Its runs, timed or not, include those on the perfect crystal, and the semilocal search for the defect's structures."]}}